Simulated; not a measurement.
{"formula": "HoPO4", "space_group": "I4_1/amd", "property": "the optical frequencies, with the atoms that move in each", "method": {"name": "lattice dynamics at Γ, starting from the crystal as relaxed in PBE0", "program": "our DFT code", "run_in": "PBE0", "as_run": ["Our DFT code calculated the vibrations at Γ by perturbation theory in PBE0, for the relaxed crystal."], "in_general": "The harmonic frequencies at the zone centre of the primitive cell are calculated in the ground state's own method and magnetic order, for a metal or an insulator. They leave out the longitudinal shift, anharmonicity and the rest of the zone, so they can't show that a crystal is stable. Against 15 or more crystals' measurements, r²SCAN's and HSE06's highest frequency was typically 2 or 3% off, more if soft. Our DFT code gives the force constants, or VASP the forces on displaced atoms, from which our own scripts take them. The scripts impose the crystal's symmetry and the acoustic sum rule, and find the modes.", "caveats": ["Our PAW files hold the 4f electrons of Ho in the core, as those of a trivalent ion, so its 4f moments and levels are left out unless a method treats that shell by name."]}, "notes": ["Our DFT code calculated the vibrations at Γ by perturbation theory in PBE0, for the relaxed crystal."], "values": {"lowest_optical_vibration_at_Γ_in_cm⁻¹": 126, "highest_vibration_at_Γ_without_the_longitudinal_shift_in_cm⁻¹": 1077}, "structure": {"origin_choice": 2, "cell": {"a": 6.879, "c": 5.984}, "sites": [["Ho", "4a", 0, 0.75, 0.125], ["P", "4b", 0, 0.25, 0.375], ["O", "16h", 0, 0.0754, 0.2145]], "relaxed_in": "PBE0", "starting_structure": "a measured one from the Crystallography Open Database"}, "notes_on_the_results": {"notes": ["Optical vibrations at Γ in cm⁻¹, each with the element that has the largest share of its kinetic energy: 126 (100% O), 133 (×2, 79% Ho), 141 (94% Ho), 188 (×2, 75% O), 196 (×2, 48% O), 235 (100% O), 266 (54% O), 290 (×2, 75% O), 305 (66% O), 332 (100% O), 336 (×2, 97% O), 421 (100% O), 488 (100% O), 520 (×2, 72% O), 561 (100% O), 581 (×2, 79% O), 633 (66% O), 658 (71% O), 998 (100% O), 1006 (×2, 59% O), 1013 (100% O), 1037 (×2, 59% O), 1077 (55% O), 1077 (60% O). In a polar crystal these are the transverse frequencies.", "Each element's frequency in cm⁻¹, if one of its atoms moved in every primitive cell, all in step, with the other atoms held, as a root mean square over sites and directions: Ho 152, P 747 and O 604. The root mean square of all the frequencies at Γ, with the three acoustic ones as zero, is 583 cm⁻¹."]}, "run_times": {"this_calculation": ["Our DFT code, PBE0 DFPT Γ-point phonons with their ground state (12 atoms, 4×4×4 k-mesh): 4.3 min on 16 vCPUs (AMD EPYC)."]}}